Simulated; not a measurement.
{"formula": "Ca4TiN4", "space_group": "P-1", "property": "point defect", "of": {"defect": "Al on Ti's site"}, "method": {"name": "r²SCAN supercell at one k-point, searched from several starting structures in PBEsol, relaxed in VASP, given its energies by single points in our DFT code, corrected for its size, and set against HSE06's band edges", "program": "VASP 6.6.1 for the supercells' structures, with our DFT code for their energies, our DFT code for the band edges and the permittivity, our DFT code for the search for higher spins, and pydefect 0.10.1 for the correction", "known_error": "Twenty-four acceptors' levels were 0.26 eV from measured ones on average, and mostly too deep, and localised holes were up to 0.8 eV too deep; formation energies were 0.5 eV off for Schottky and Frenkel pairs, nearly all in halides, and a like calculation of neutral oxygen vacancies was 0.8 eV off. All those tests but the oxygen vacancies' had VASP's energies for the supercells, and not our DFT code's. For those energies the cells weren't relaxed again in our DFT code, which would usually change the energies only slightly. A capture's relaxation and emission peak are more sensitive to that."}, "notes": ["Charges from +3 to −1 were calculated, in a supercell of 54 atoms whose images lie 9.8 Å apart. There, at one mean-value k-point, away from Γ, VASP relaxed 18 defect structures with PBEsol, and then, with r²SCAN, the best at each charge that the defect held. A relaxation stops, often at its first step in the second functional, once it is predicted to gain under 4 meV more in the first or 8 meV in the second, and that gain is counted. One that runs out of steps may have up to 50 meV left. The size correction (after Kumagai and Oba) uses a static permittivity of 14.0 to 18.1 by axis.", "The remaining notes are on the crystal's structure and ground state.", "The gap in r²SCAN is typically 20 to 30% too narrow, by our tests."], "caution": "Some of these results are doubtful; see the notes after them.", "structure": {"cell": {"a": 5.972, "b": 6.009, "c": 8.957, "alpha": 71.69, "beta": 79.55, "gamma": 67.97}, "sites": [["Ca", "2i", 0.2287, 0.4204, 0.3231], ["Ca", "2i", 0.2358, 0.9543, 0.1063], ["Ca", "2i", 0.2611, 0.7703, 0.5189], ["Ca", "2i", 0.2706, 0.5191, 0.9274], ["Ti", "2i", 0.284, 0.1523, 0.7435], ["N", "2i", 0.0294, 0.2916, 0.8898], ["N", "2i", 0.1186, 0.1674, 0.5718], ["N", "2i", 0.482, 0.3649, 0.696], ["N", "2i", 0.487, 0.824, 0.8639]], "relaxed_in": "r²SCAN", "starting_structure": "a measured one from the Crystallography Open Database"}, "values": {"host_band_gap_eV": 2.48, "stable_charges": null, "transition_levels": [{"charges": "+2/+1", "above_valence_band_eV": null, "below_conduction_band_eV": null}, {"charges": "+1/0", "above_valence_band_eV": null, "below_conduction_band_eV": null}, {"charges": "0/-1", "above_valence_band_eV": null, "below_conduction_band_eV": null}], "formation_energy_with_fermi_level_at_valence_band_top_eV": {"+2": null, "+1": null, "0": 1.24, "-1": 1.91}, "formation_energy_with_fermi_level_in_mid_gap_eV": null, "growth_for_these_energies": {"favours_the_defect": "most", "chemical_potentials_from_elements_at_0_K_eV": {"Al": -2.67, "Ti": -4.47}, "in_equilibrium_with": ["N₂ gas at 1000 K and 1 bar", "solid Ca₃N₂ from the Materials Project", "solid Ca₃AlN₃ from the Materials Project"]}, "unpaired_electrons": {"+2": null, "+1": 0, "0": 1, "-1": 0}, "capture_of_a_carrier": {"charge_before": 0, "captures": "electron", "zero_phonon_line_eV": 1.81, "relaxation_energy_eV": 0.56, "mean_phonon_energy_meV": 55, "huang_rhys_factor": 10.3, "classical_barrier_to_nonradiative_capture_eV": 0.7, "emission_peak_if_radiative_eV": 1.25, "emission_width_at_300_K_eV": 0.47}}, "ground_state": {"method": "r²SCAN", "program": "our DFT code", "energy_above_hull_meV_per_atom": 0, "magnetic_order": "none"}, "notes_on_the_results": {"notes": ["Aligned by the mean electrostatic potential, HSE06's valence-band top lies 0.46 eV below r²SCAN's, and its conduction-band bottom 0.10 eV above r²SCAN's, whose gap is 1.93 eV with the supercell's settings. Unless it is said below, a deep level stays put while those edges move, so its depth changes by that edge's shift.", "The formation energies and levels are from single points in our DFT code with r²SCAN, at the same k-point, on the structures that VASP relaxed: the perfect cell's and the defect's at charges of +3, +2, +1, 0 and −1, and also as the trapped hole distorts it. The elements' energies are our DFT code's too, as the chemical potentials are. The structures, the spins, the orbitals that decide which states count and the relaxation that follows a capture are VASP's. So are r²SCAN's own gap and band edges above.", "At the level (0/−1) the hole is localised on a pair of N that were 3.05 Å apart. Its energy is taken from the orbital that it empties, in the distorted cell with that orbital filled, since r²SCAN would spread it out, and moves with the valence-band top from r²SCAN to HSE06.", "At a charge of −1, it has 4 N at 1.92 to 1.97 Å, where Ti had 4 N at 1.93 to 1.97 Å. At a charge of +2, with one unpaired electron and 85% of the atoms' spin on two N, it has 4 N at 1.83 to 1.95 Å, where Ti had 4 N at 1.93 to 1.97 Å, and lies 0.4 Å off the site, and one N atom has moved 1.1 Å off its site, and two N have formed a bond of 1.45 Å. At a charge of 0 the defect has the localised hole. It is shared by two N, which close from 3.05 to 2.83 Å and hold 38% and 35% of its orbital.", "Where a closed shell's last filled and first empty orbitals lay close in energy and were at least partly localised, our DFT code relaxed it in r²SCAN both without spin and as a triplet. For the charge of +3, where they lay 0.24 eV apart, the triplet was then relaxed in VASP too, and there it lies 0.18 eV lower than the closed shell, and so takes its place. No state with opposed spins and no net moment was sought.", "At a charge of 0 the defect can capture an electron from the conduction-band bottom, which frees 1.81 eV. The atoms then move, by 1.5 amu^½ Å in mass-weighted distance, and give 0.56 eV to phonons, so the emission peaks at 1.25 eV. Of that relaxation, 0.21 eV is the correction for the cell's size, mostly for the ions' polarisation beyond it. The motion and its forces are only those within the cell. By the forces that set off that motion, the phonons' mean energy is 55 meV, and so the Huang–Rhys factor is 10. That makes the band 0.41 eV wide at half its height in the cold, and 0.47 eV at 300 K. The two states' parabolas cross 0.70 eV up, which is the classical barrier to capture without light. Any error in HSE06's gap passes into these energies. Stiff modes rule the phonons' mean energy, so the Huang–Rhys factor is a lower bound. In our tests in GaN, this method's emission peaks were 0.15 to 0.9 eV too low.", "This method gives each carrier all of its band edge's move from r²SCAN to HSE06, or none of it, though a carrier may really take a part. Carriers that several atoms near the defect share are given none, which may leave the calculated state too low at a charge of +3 and +2. So the energy at a charge of +3 turns on that, and isn't settled.", "The closed shell at a charge of +1 came out unstable beside a stable open one, from whose structure it wasn't started. So a lower form or spin of it may have been missed, and its energy and levels aren't settled.", "N₂ is taken as no richer than at 1000 K and 1 bar, and all else is at 0 K. With the Fermi level less than 0.57 eV below the conduction-band bottom its energy is below zero, so it would form until it had pushed the Fermi level back.", "Its structure at a charge of +1 isn't described here, and may differ by bonds that are broken or made. Only the nearest neighbours are listed, so longer bonds may be left out. HSE06 often makes so wide a gap too narrow, by a few tenths of an eV or, in the widest, by over 2 eV, so levels may lie further from one edge or both than is given, and one just inside the true gap may be missed. The edges' error also passes into the formation energies of charged states, and of those with a shallow or localised carrier.", "With two or more holes, this defect may have a lower structure than the search found, since the atoms around it can then bond or move in more ways than were tried. So the values that this is likeliest to change aren't given, and the others are for the structures that were found."]}, "run_times": {"this_property": ["Our DFT code, r²SCAN single point, 8 runs: from 10 s (18 atoms, 32 k-points) to 90 s (54 atoms, 1 k-point, spin-polarised, charged cell) on 4 vCPUs, summing to 5.8 min.", "Our DFT code, HSE06 single point (18 atoms, 32 k-points): 2.0 min on 16 vCPUs (AMD EPYC).", "Our DFT code, r²SCAN single point with band energies (18 atoms, 75 k-points, bands at 4 k-points): 7 s on 16 vCPUs (AMD EPYC).", "Our DFT code, r²SCAN single point with band energies (18 atoms, 75 k-points, bands at 13 k-points): 69 s on 4 vCPUs (Intel Xeon).", "Our DFT code, r²SCAN DFPT Γ-point phonons, permittivity and Born charges with their ground state (18 atoms, 60 k-points, further k-points of its own for the field's response): 84 s on 16 vCPUs (AMD EPYC).", "pydefect, finite-size charge corrections, 26 runs: 2 to 4 s each on 4 vCPUs, summing to 60 s.", "Our DFT code, r²SCAN relaxation of a supercell's atoms, to compare its spins, 2 runs (54 atoms, 1 k-point): 55 s (3 steps) and 1.9 min (spin-polarised, 4 steps) on 4 vCPUs (Intel Xeon).", "Its runs, timed or not, include those on the perfect crystal, and any on an element, but not those behind its hull of competing phases."]}}